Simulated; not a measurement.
{"material": "KNbO₃/NaNbO₃ on KNbO₃(001)", "family": "junctions of perovskite oxides", "design": {"substrate": "KNbO3", "face": "001", "first": "KNbO3", "second": "NaNbO3"}, "junction": "KNbO₃/NaNbO₃ on KNbO₃(001)", "structure": "perovskite", "substrate": "KNbO₃", "face": "(001)", "method": {"program": "dft", "version": "0.2.0 for most permittivities and relaxations of superlattices", "settings": "PAW at 520 eV. Each layer is relaxed in r²SCAN as a strained bulk crystal. Its band edges are those of a dielectric-dependent hybrid, which is PBE0 with its share of exact exchange set once to the inverse of the layer's electronic permittivity in r²SCAN. r²SCAN adds the shifts from a finer k-mesh and from spin–orbit coupling. The potentials at the atoms of an r²SCAN superlattice line up the two layers, whose middles are held while the interfaces relax, and the barriers are the mean of its two interfaces'."}, "check_against_measurements": {"summary": "The barrier for holes was compared with five measured junctions (Schafranek et al., 2011; Treske et al., 2015; Baniecki et al., 2017; Kim et al., 2019; Hoffmann et al., 2026), which are too few for a verdict. Two of the five are photoemission values that their authors think 0.3 and 0.4 eV too small, and two more junctions were left out since laboratories disagree. Its mean error was 0.58 eV in a value, more than the measured values' mean size of 0.34 eV, and 0.43 eV in a change between two junctions, which beats predicting no change (0.73 eV) only through one of the five. Two barriers calculated as 1.1 eV were measured as 0.16 and 0.30 eV, and one calculated as −0.54 eV as 0.15 eV. HSE06, which hadn't been chosen beforehand, did better on the same five, with 0.37 eV in a value and 0.16 eV in a change. The barrier for electrons did worse than predicting no change, with a mean error of 1.2 eV on six junctions, whose values were derived from valence offsets and gaps, or from tunnelling fits that their authors call underestimates (Kim et al., 2017 and 2019; Cho et al., 2021). Alloys and the gaps are unchecked.", "properties": {"barrier for holes": {"bar": "missed, with too few cases, an error in a change of 0.43 eV, against a bar of 0.35 and 0.73 for predicting no change, and an error in a value of 0.58 eV, against a bar of 0.17", "least_change_taken_as_resolved": "0.75 eV"}}, "failed": {"barrier for electrons": "an error in a change of 0.83 eV, against a bar of 0.13 and 0.27 for predicting no change"}}, "warnings": "An alloy is one small ordered cell, the interfaces are undoped, and the atoms don't vibrate. Whether a layer could be grown, or would relax its strain, separate or take another structure, is untested. Each bulk layer keeps a centre of inversion, so a ferroelectric is calculated unpolarised. The superlattice's free planes can polarise. In five junctions with a titanate, barring their moves in the plane changed the r²SCAN line-up by up to 0.05 eV. Relaxed in the DFT code's r²SCAN, eleven alloys' lattice constants lay from 0.1% below to 0.8% above the interpolated ones, so an alloy's strains can be out by that much. Two B cations in equal amounts are in rock-salt order, whose gap may be far from a random alloy's. The layers share an AO plane at one interface and a BO₂ plane at the other, and the barriers are the mean of the two. Those planes leave no charge even where the cations' valences differ, so any electron gas is left out.", "definitions": "The barrier for electrons is the second layer's conduction edge less the first's, and that for holes is the first's valence edge less the second's. Of the four methods, the last is the result, and the only one that the check against measurements speaks of. The substrate only sets the lattice in the plane. Strain is positive under tension, against a lattice that in an alloy is interpolated linearly between calculated ones.", "barriers_from_the_first_layer_into_the_second_eV": {"r²SCAN": {"electrons": 0.206, "holes": -0.023}, "HSE06": {"electrons": 0.235, "holes": -0.05}, "dielectric-dependent hybrid": {"electrons": 0.243, "holes": -0.021}, "that hybrid with spin–orbit coupling": {"electrons": 0.259, "holes": -0.015}}, "calculated_alignment": "between straddling and staggered, as one barrier is under 0.1 eV", "layers": [{"material": "KNbO₃", "is_an_ordered_model_of_an_alloy": false, "strains_along_the_cell_vectors_in_the_plane_percent": [0.0, 0.0], "principal_strains_in_the_plane_percent": [0.0, 0.0], "strain_along_the_growth_percent": 0.0, "mean_bonds_A": {"Nb–O": 1.998}, "mean_B_O_B_angles_degrees": {"in the plane": 180.0, "across the plane": 180.0}, "electronic_permittivity_r2scan": 5.73, "share_of_exact_exchange": 0.174, "orbitals_of_the_edges_r2scan": {"valence": {"O 2p": 1.0}, "conduction": {"Nb 4d": 1.0}}, "gap_eV": {"r²SCAN": 1.947, "HSE06": 2.828, "dielectric-dependent hybrid": 2.934, "that hybrid with spin–orbit coupling": 2.889}, "structure_before_relaxing_A": {"symbols": ["O", "O", "O", "O", "O", "O", "O", "O", "O", "O", "O", "O", "Nb", "Nb", "Nb", "Nb", "K", "K", "K", "K"], "cell": [[5.652, 0.0, 0.0], [0.0, 5.652, 0.0], [0.0, 0.0, 7.992]], "positions": [[1.2717, 1.5543, -0.199828], [4.0977, 1.2717, 0.199828], [1.5543, 4.3803, -0.199828], [4.3803, 4.0977, 0.199828], [0.28256, 0.0, 1.998], [2.54344, 2.826, 1.998], [1.2717, 1.5543, 4.195828], [4.0977, 1.2717, 3.796172], [1.5543, 4.3803, 4.195828], [4.3803, 4.0977, 3.796172], [-0.28256, 0.0, 5.994], [3.10856, 2.826, 5.994], [0.0, 0.0, 0.0], [2.826, 2.826, 0.0], [0.0, 0.0, 3.996], [2.826, 2.826, 3.996], [2.826, 0.0, 1.998], [0.0, 2.826, 1.998], [2.826, 0.0, 5.994], [0.0, 2.826, 5.994]]}, "structure_after_relaxing_A": {"symbols": ["O", "O", "O", "O", "O", "O", "O", "O", "O", "O", "O", "O", "Nb", "Nb", "Nb", "Nb", "K", "K", "K", "K"], "cell": [[5.652, 0.0, 0.0], [0.0, 5.652, 0.0], [0.0, 0.0, 7.992261]], "positions": [[1.413109, 1.412932, 7.992041], [4.239109, 1.413068, 0.00022], [1.412891, 4.238932, 7.992041], [4.238891, 4.239068, 0.00022], [-0.000508, -0.000347, 1.998065], [2.826508, 2.825653, 1.998065], [1.413109, 1.412932, 3.99635], [4.239109, 1.413068, 3.99591], [1.412891, 4.238932, 3.99635], [4.238891, 4.239068, 3.99591], [5.652508, 0.000347, 5.994196], [2.825492, 2.826347, 5.994196], [0.0, -0.0, 0.0], [2.826, 2.826, 0.0], [0.0, -0.0, 3.99613], [2.826, 2.826, 3.99613], [2.825328, -0.000307, 1.998065], [0.000672, 2.825693, 1.998065], [2.826672, 0.000307, 5.994196], [-0.000672, 2.826307, 5.994196]]}}, {"material": "NaNbO₃", "is_an_ordered_model_of_an_alloy": false, "strains_along_the_cell_vectors_in_the_plane_percent": [2.91, 2.91], "principal_strains_in_the_plane_percent": [2.91, 2.91], "strain_along_the_growth_percent": -0.61, "mean_bonds_A": {"Nb–O": 2.001}, "mean_B_O_B_angles_degrees": {"in the plane": 164.6, "across the plane": 157.0}, "electronic_permittivity_r2scan": 5.63, "share_of_exact_exchange": 0.178, "orbitals_of_the_edges_r2scan": {"valence": {"O 2p": 0.999}, "conduction": {"O 2p": 0.034, "Nb 4d": 0.963}}, "gap_eV": {"r²SCAN": 2.131, "HSE06": 3.014, "dielectric-dependent hybrid": 3.156, "that hybrid with spin–orbit coupling": 3.134}, "structure_before_relaxing_A": {"symbols": ["O", "O", "O", "O", "O", "O", "O", "O", "O", "O", "O", "O", "Nb", "Nb", "Nb", "Nb", "Na", "Na", "Na", "Na"], "cell": [[5.652, 0.0, 0.0], [0.0, 5.652, 0.0], [0.0, 0.0, 7.634319]], "positions": [[1.2717, 1.5543, -0.190855], [4.0977, 1.2717, 0.190855], [1.5543, 4.3803, -0.190855], [4.3803, 4.0977, 0.190855], [0.282605, 0.0, 1.90858], [2.543395, 2.826, 1.90858], [1.2717, 1.5543, 4.008014], [4.0977, 1.2717, 3.626305], [1.5543, 4.3803, 4.008014], [4.3803, 4.0977, 3.626305], [-0.282605, 0.0, 5.72574], [3.108605, 2.826, 5.72574], [0.0, 0.0, 0.0], [2.826, 2.826, 0.0], [0.0, 0.0, 3.81716], [2.826, 2.826, 3.81716], [2.826, 0.0, 1.90858], [0.0, 2.826, 1.90858], [2.826, 0.0, 5.72574], [0.0, 2.826, 5.72574]]}, "structure_after_relaxing_A": {"symbols": ["O", "O", "O", "O", "O", "O", "O", "O", "O", "O", "O", "O", "Nb", "Nb", "Nb", "Nb", "Na", "Na", "Na", "Na"], "cell": [[5.652, 0.0, 0.0], [0.0, 5.652, 0.0], [0.0, 0.0, 7.719881]], "positions": [[1.412996, 1.413005, 7.450257], [4.238996, 1.412995, 0.269624], [1.413004, 4.239005, 7.450257], [4.239004, 4.238995, 0.269624], [0.392198, -2.5e-05, 1.92997], [2.433802, 2.825975, 1.92997], [1.412996, 1.413005, 4.129565], [4.238996, 1.412995, 3.590316], [1.413004, 4.239005, 4.129565], [4.239004, 4.238995, 3.590316], [5.259802, 2.5e-05, 5.789911], [3.218198, 2.826025, 5.789911], [0.0, -0.0, -0.0], [2.826, 2.826, -0.0], [0.0, -0.0, 3.85994], [2.826, 2.826, 3.85994], [2.86954, 7.6e-05, 1.92997], [-0.04354, 2.826076, 1.92997], [2.78246, -7.6e-05, 5.789911], [0.04354, 2.825924, 5.789911]]}}], "superlattice": {"thicknesses_A": {"KNbO₃": 22.0, "NaNbO₃": 25.1}, "atoms_held": [1, 3, 6, 8, 11, 14, 17, 20, 23, 26, 29, 31, 34, 36, 39, 42, 45, 48, 51, 53, 56, 59, 63, 66, 70, 73, 76, 79, 82, 85, 89, 92, 95, 98, 102, 105, 108, 111, 115, 118], "structure_before_relaxing_A": {"symbols": ["O", "O", "O", "O", "O", "O", "O", "O", "O", "O", "O", "O", "O", "O", "O", "O", "O", "O", "O", "O", "O", "O", "O", "O", "O", "O", "O", "O", "O", "O", "O", "O", "O", "Nb", "Nb", "Nb", "Nb", "Nb", "Nb", "Nb", "Nb", "Nb", "Nb", "Nb", "K", "K", "K", "K", "K", "K", "K", "K", "K", "K", "K", "O", "O", "O", "O", "O", "O", "O", "O", "O", "O", "O", "O", "O", "O", "O", "O", "O", "O", "O", "O", "O", "O", "O", "O", "O", "O", "O", "O", "O", "O", "O", "O", "O", "O", "O", "O", "O", "O", "O", "Nb", "Nb", "Nb", "Nb", "Nb", "Nb", "Nb", "Nb", "Nb", "Nb", "Nb", "Nb", "Nb", "Na", "Na", "Na", "Na", "Na", "Na", "Na", "Na", "Na", "Na", "Na", "Na", "Na"], "cell": [[5.652, 0.0, 0.0], [0.0, 5.652, 0.0], [0.0, 0.0, 47.068331]], "positions": [[1.413109, 1.412932, 47.068111], [1.413109, 1.412932, 7.992041], [1.413109, 1.412932, 15.984302], [4.239109, 1.413068, 7.992481], [4.239109, 1.413068, 15.984742], [1.412891, 4.238932, 47.068111], [1.412891, 4.238932, 7.992041], [1.412891, 4.238932, 15.984302], [4.238891, 4.239068, 7.992481], [4.238891, 4.239068, 15.984742], [5.651492, 5.651653, 1.998065], [5.651492, 5.651653, 9.990326], [5.651492, 5.651653, 17.982587], [2.826508, 2.825653, 1.998065], [2.826508, 2.825653, 9.990326], [2.826508, 2.825653, 17.982587], [1.413109, 1.412932, 3.99635], [1.413109, 1.412932, 11.988611], [1.413109, 1.412932, 19.980872], [4.239109, 1.413068, 3.99591], [4.239109, 1.413068, 11.988171], [4.239109, 1.413068, 19.980432], [1.412891, 4.238932, 3.99635], [1.412891, 4.238932, 11.988611], [1.412891, 4.238932, 19.980872], [4.238891, 4.239068, 3.99591], [4.238891, 4.239068, 11.988171], [4.238891, 4.239068, 19.980432], [0.000508, 0.000347, 5.994196], [0.000508, 0.000347, 13.986457], [2.825492, 2.826347, 5.994196], [2.825492, 2.826347, 13.986457], [2.825492, 2.826347, 21.978718], [-0.0, -0.0, 0.0], [-0.0, -0.0, 7.992261], [-0.0, -0.0, 15.984522], [2.826, 2.826, 7.992261], [2.826, 2.826, 15.984522], [-0.0, -0.0, 3.99613], [-0.0, -0.0, 11.988391], [-0.0, -0.0, 19.980652], [2.826, 2.826, 3.99613], [2.826, 2.826, 11.988391], [2.826, 2.826, 19.980652], [2.825328, 5.651693, 1.998065], [2.825328, 5.651693, 9.990326], [2.825328, 5.651693, 17.982587], [0.000672, 2.825693, 1.998065], [0.000672, 2.825693, 9.990326], [0.000672, 2.825693, 17.982587], [2.826672, 0.000307, 5.994196], [2.826672, 0.000307, 13.986457], [5.651328, 2.826307, 5.994196], [5.651328, 2.826307, 13.986457], [5.651328, 2.826307, 21.978718], [1.412996, 1.413005, 23.639064], [1.412996, 1.413005, 31.358945], [1.412996, 1.413005, 39.078826], [4.238996, 1.412995, 24.178312], [4.238996, 1.412995, 31.898193], [4.238996, 1.412995, 39.618074], [4.238996, 1.412995, 0.269624], [1.413004, 4.239005, 23.639064], [1.413004, 4.239005, 31.358945], [1.413004, 4.239005, 39.078826], [4.239004, 4.238995, 24.178312], [4.239004, 4.238995, 31.898193], [4.239004, 4.238995, 39.618074], [4.239004, 4.238995, 0.269624], [0.392198, 5.651975, 25.838658], [0.392198, 5.651975, 33.558539], [0.392198, 5.651975, 41.27842], [2.433802, 2.825975, 25.838658], [2.433802, 2.825975, 33.558539], [2.433802, 2.825975, 41.27842], [1.412996, 1.413005, 28.038253], [1.412996, 1.413005, 35.758134], [1.412996, 1.413005, 43.478015], [4.238996, 1.412995, 27.499004], [4.238996, 1.412995, 35.218885], [4.238996, 1.412995, 42.938766], [1.413004, 4.239005, 28.038253], [1.413004, 4.239005, 35.758134], [1.413004, 4.239005, 43.478015], [4.239004, 4.238995, 27.499004], [4.239004, 4.238995, 35.218885], [4.239004, 4.238995, 42.938766], [5.259802, 2.5e-05, 21.978718], [5.259802, 2.5e-05, 29.698599], [5.259802, 2.5e-05, 37.41848], [5.259802, 2.5e-05, 45.138361], [3.218198, 2.826025, 29.698599], [3.218198, 2.826025, 37.41848], [3.218198, 2.826025, 45.138361], [-0.0, -0.0, 23.908688], [-0.0, -0.0, 31.628569], [-0.0, -0.0, 39.34845], [2.826, 2.826, 23.908688], [2.826, 2.826, 31.628569], [2.826, 2.826, 39.34845], [2.826, 2.826, 0.0], [-0.0, -0.0, 27.768628], [-0.0, -0.0, 35.488509], [-0.0, -0.0, 43.20839], [2.826, 2.826, 27.768628], [2.826, 2.826, 35.488509], [2.826, 2.826, 43.20839], [2.86954, 7.6e-05, 25.838658], [2.86954, 7.6e-05, 33.558539], [2.86954, 7.6e-05, 41.27842], [5.60846, 2.826076, 25.838658], [5.60846, 2.826076, 33.558539], [5.60846, 2.826076, 41.27842], [2.78246, 5.651924, 21.978718], [2.78246, 5.651924, 29.698599], [2.78246, 5.651924, 37.41848], [2.78246, 5.651924, 45.138361], [0.04354, 2.825924, 29.698599], [0.04354, 2.825924, 37.41848], [0.04354, 2.825924, 45.138361]]}, "structure_after_relaxing_A": {"symbols": ["O", "O", "O", "O", "O", "O", "O", "O", "O", "O", "O", "O", "O", "O", "O", "O", "O", "O", "O", "O", "O", "O", "O", "O", "O", "O", "O", "O", "O", "O", "O", "O", "O", "Nb", "Nb", "Nb", "Nb", "Nb", "Nb", "Nb", "Nb", "Nb", "Nb", "Nb", "K", "K", "K", "K", "K", "K", "K", "K", "K", "K", "K", "O", "O", "O", "O", "O", "O", "O", "O", "O", "O", "O", "O", "O", "O", "O", "O", "O", "O", "O", "O", "O", "O", "O", "O", "O", "O", "O", "O", "O", "O", "O", "O", "O", "O", "O", "O", "O", "O", "O", "Nb", "Nb", "Nb", "Nb", "Nb", "Nb", "Nb", "Nb", "Nb", "Nb", "Nb", "Nb", "Nb", "Na", "Na", "Na", "Na", "Na", "Na", "Na", "Na", "Na", "Na", "Na", "Na", "Na"], "cell": [[5.652, 0.0, 0.0], [0.0, 5.652, 0.0], [0.0, 0.0, 47.068331]], "positions": [[1.449241, 1.413174, 46.928421], [1.413109, 1.412932, 7.992041], [1.376319, 1.41103, 15.975926], [4.239109, 1.413068, 7.992481], [4.204336, 1.414201, 15.994728], [1.449023, 4.23869, 46.928421], [1.412891, 4.238932, 7.992041], [1.376101, 4.240834, 15.975926], [4.238891, 4.239068, 7.992481], [4.204118, 4.237935, 15.994728], [5.748976, 5.651653, 2.013522], [5.651492, 5.651653, 9.990326], [5.657401, 5.651653, 17.989091], [2.778, 2.825653, 1.986728], [2.826508, 2.825653, 9.990326], [2.766563, 2.825653, 17.974234], [1.446284, 1.416856, 4.020759], [1.413109, 1.412932, 11.988611], [1.394815, 1.400017, 20.041649], [4.270032, 1.410516, 3.972855], [4.239109, 1.413068, 11.988171], [4.206894, 1.414078, 19.929384], [1.446066, 4.235008, 4.020759], [1.412891, 4.238932, 11.988611], [1.394597, 4.251847, 20.041649], [4.269814, 4.24162, 3.972855], [4.238891, 4.239068, 11.988171], [4.206676, 4.238058, 19.929384], [0.003488, 0.000347, 5.994849], [0.000508, 0.000347, 13.986457], [2.850305, 2.826347, 5.994399], [2.825492, 2.826347, 13.986457], [2.931912, 2.826347, 21.958711], [-0.160218, 0.0, 0.015145], [0.0, 0.0, 7.992261], [0.123548, 0.0, 15.983539], [2.826, 2.826, 7.992261], [2.945918, 2.826, 15.991211], [-0.122882, 0.0, 3.991513], [0.0, 0.0, 11.988391], [0.132991, 0.0, 19.980835], [2.695839, 2.826, 3.999912], [2.826, 2.826, 11.988391], [2.970129, 2.826, 19.977381], [2.762103, 5.651693, 1.99898], [2.825328, 5.651693, 9.990326], [2.885243, 5.651693, 17.980675], [-0.057284, 2.825693, 2.010557], [0.000672, 2.825693, 9.990326], [0.060884, 2.825693, 17.983112], [2.79882, 0.000307, 6.006058], [2.826672, 0.000307, 13.986457], [5.621629, 2.826307, 6.004859], [5.651328, 2.826307, 13.986457], [5.72408, 2.826307, 21.940949], [1.434372, 1.392033, 23.750538], [1.412996, 1.413005, 31.358945], [1.428663, 1.415457, 39.060873], [4.240169, 1.420065, 24.097739], [4.238996, 1.412995, 31.898193], [4.256379, 1.407466, 39.627041], [4.272651, 1.412611, 0.106096], [1.43438, 4.259977, 23.750538], [1.413004, 4.239005, 31.358945], [1.428671, 4.236553, 39.060873], [4.240177, 4.231925, 24.097739], [4.239004, 4.238995, 31.898193], [4.256387, 4.244524, 39.627041], [4.272659, 4.239379, 0.106096], [0.276796, 5.651975, 25.858995], [0.392198, 5.651975, 33.558539], [0.422376, 5.651975, 41.270274], [2.457299, 2.825975, 25.838206], [2.433802, 2.825975, 33.558539], [2.490944, 2.825975, 41.268122], [1.402578, 1.413127, 28.047917], [1.412996, 1.413005, 35.758134], [1.436354, 1.413787, 43.447622], [4.228984, 1.418203, 27.506619], [4.238996, 1.412995, 35.218885], [4.261762, 1.411546, 42.949582], [1.402586, 4.238883, 28.047917], [1.413004, 4.239005, 35.758134], [1.436362, 4.238223, 43.447622], [4.228992, 4.233787, 27.506619], [4.239004, 4.238995, 35.218885], [4.26177, 4.240444, 42.949582], [5.428209, 2.5e-05, 21.939185], [5.241124, 2.5e-05, 29.702239], [5.259802, 2.5e-05, 37.41848], [5.444667, 2.5e-05, 45.117196], [3.205197, 2.826025, 29.702601], [3.218198, 2.826025, 37.41848], [3.163432, 2.826025, 45.142516], [0.202055, 0.0, 23.887916], [0.0, 0.0, 31.628569], [-0.175024, 0.0, 39.38239], [2.989126, 2.826, 23.943617], [2.826, 2.826, 31.628569], [2.64661, 2.826, 39.310188], [2.700017, 2.826, -0.006724], [0.18804, 0.0, 27.815853], [0.0, 0.0, 35.488509], [-0.1671, 0.0, 43.155522], [3.017093, 2.826, 27.738527], [2.826, 2.826, 35.488509], [2.642781, 2.826, 43.236622], [3.079031, 7.6e-05, 25.814301], [2.86954, 7.6e-05, 33.558539], [2.746568, 7.6e-05, 41.279356], [5.766828, 2.826076, 25.8607], [5.60846, 2.826076, 33.558539], [5.442387, 2.826076, 41.276639], [3.01534, 5.651924, 21.939227], [2.856342, 5.651924, 29.742181], [2.78246, 5.651924, 37.41848], [2.586067, 5.651924, 45.159105], [0.109994, 2.825924, 29.731946], [0.04354, 2.825924, 37.41848], [-0.130102, 2.825924, 45.15074]]}}, "run_times": ["r²SCAN relaxation of a strained layer in the DFT code, 4 runs (20 atoms): 16 to 52 s each on 16 vCPUs (AMD EPYC, Intel Xeon).", "r²SCAN bands and permittivity of a strained layer in the DFT code, 2 runs (20 atoms): 77 to 78 s each on 16 vCPUs (Intel Xeon).", "r²SCAN, HSE06, dielectric-dependent hybrid and spin–orbit levels of a strained layer in the DFT code, 2 runs (20 atoms): 92 to 115 s each on 16 vCPUs (AMD EPYC).", "r²SCAN relaxation of the superlattice (120 atoms): 365 s on 16 vCPUs (Intel Xeon)."]}